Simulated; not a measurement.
{"material": "amorphous Si₀.₈Zr₀.₂O₁.₄₅N₀.₃₆ on GaN", "family": "amorphous insulators on GaN and silicon carbide", "design": {"channel": "GaN", "host": "Si", "guest": "Zr", "share": 0.2, "nitrogen": 0.2}, "what": "one periodic stack of amorphous Si₀.₈Zr₀.₂O₁.₄₅N₀.₃₆ and GaN(0001), with two interfaces", "formula": "Ga120Zr9H18N138O72Si36", "method": "Quenched from the melt with the learned potential PET-MAD, and partly relaxed in r²SCAN with the channel's inner planes held. The barriers use this stack's line-up, HSE06 edges for the channel, and dielectric-dependent PBE0 edges for the vibrating glass. The channel is two mirrored halves, whose backs are capped with hydrogen and face each other across a gap.", "check_against_measurements": {"summary": "Barriers for holes were compared with 18 photoemission values from three groups, mostly of simple oxides on GaN. A change of insulator within one group's values was 0.63 eV off, against 1.03 eV for predicting no change, but among the metal oxides alone it was hardly better than predicting no change. Barriers for electrons failed the same check (1.6 eV off, no better than no change), and oxynitrides, the interface's own dipole and the other properties are unchecked.", "properties": {"barrier for holes": {"bar": "missed, with an error in a change of 0.63 eV, where 0.5 was allowed and predicting no change gives 1.03", "least_change_taken_as_resolved": "0.65 eV"}}, "failed": {"barrier for electrons": "an error in a change of 1.63 eV, against a bar of 0.50 and 1.60 for predicting no change"}}, "known_limit": "Against 12 measured cases on GaN and SiC, ten of this method's conduction edges were within about 0.8 eV, as often high as low. MgO's was about 3 eV too low, and that of an oxide of Al and Ti 1.5 eV too high. So a change in the barrier for electrons between insulators was no better than predicting none.", "caveats": ["By our own rule, a cell is partly crystallised if its cations' strongest Bragg peak is over half a perfect crystal's. Glassy ones have 0.15 to 0.4 of it, and some lie between.", "The hybrid's gaps of these glasses can miss those of real films by about 2 eV either way. Silica's is 9.9 eV against a measured 8.9 (Afanas'ev and Stesmans, 2000), and MgO's barriers on GaN are 2.3 eV for holes and 0.1 for electrons, against a measured 1.2 and 2.8 (Supardan and colleagues, 2019)."], "against_photoemission": "This very pair wasn't compared. In the check's SiO₂ on GaN, the barrier for holes is within 0.1 eV of the median of 2 series of measurements (whose values span 1.2 eV). Nitrogen moves the valence edge, and this design may miss by another amount.", "quench_ps": 13.8, "partly_crystallised": false, "strongest_bragg_peak_of_the_cations": 0.19, "barriers_ev": {"electrons": 2.627, "holes": 0.999}, "r2scan_gap_at_one_k_point_ev": 2.034, "largest_force_left_ev_angstrom": 0.026, "structure_from_learned_potential": {"lattice_angstrom": [[9.567, 5.524, 0.0], [-9.567, 5.524, 0.0], [0.0, 0.0, 47.598]], "sites_fractional": [["Ga", 0.9991, 0.4966, 0.5907], ["Ga", 0.1462, 0.8166, 0.5901], ["Ga", 0.0057, 0.0026, 0.5918], ["Ga", 0.1652, 0.3338, 0.5893], ["Ga", 0.3481, 0.6629, 0.591], ["Ga", 0.3308, 0.1621, 0.5835], ["Ga", 0.5097, 0.5007, 0.5903], ["Ga", 0.6722, 0.8364, 0.5897], ["Ga", 0.5041, 0.9969, 0.5882], ["Ga", 0.6637, 0.3332, 0.5933], ["Ga", 0.8428, 0.6684, 0.5891], ["Ga", 0.8355, 0.1694, 0.5861], ["N", 0.174, 0.6641, 0.5785], ["N", 0.3257, 0.9891, 0.5793], ["N", 0.1672, 0.1678, 0.576], ["N", 0.3376, 0.4931, 0.5763], ["N", 0.5033, 0.831, 0.5752], ["N", 0.4983, 0.3263, 0.5757], ["N", 0.6739, 0.669, 0.5763], ["N", 0.8405, 0.0029, 0.5768], ["N", 0.6664, 0.1681, 0.575], ["N", 0.8309, 0.4959, 0.5769], ["N", 0.9994, 0.8391, 0.5744], ["N", 0.0016, 0.3357, 0.5744], ["Ga", 0.168, 0.6656, 0.536], ["Ga", 0.3324, 0.997, 0.5349], ["Ga", 0.1648, 0.1667, 0.5345], ["Ga", 0.3341, 0.4989, 0.5353], ["Ga", 0.5004, 0.8322, 0.5348], ["Ga", 0.5019, 0.3341, 0.5346], ["Ga", 0.6679, 0.6671, 0.5353], ["Ga", 0.8344, 0.9997, 0.5353], ["Ga", 0.6668, 0.1681, 0.5347], ["Ga", 0.8324, 0.4986, 0.5357], ["Ga", 0.9995, 0.8343, 0.5343], ["Ga", 0.0003, 0.3344, 0.5342], ["N", 0.0, 0.5, 0.5215], ["N", 0.1667, 0.8333, 0.5215], ["N", 0.0, 0.0, 0.5215], ["N", 0.1667, 0.3333, 0.5215], ["N", 0.3333, 0.6667, 0.5215], ["N", 0.3333, 0.1667, 0.5215], ["N", 0.5, 0.5, 0.5215], ["N", 0.6667, 0.8333, 0.5215], ["N", 0.5, 0.0, 0.5215], ["N", 0.6667, 0.3333, 0.5215], ["N", 0.8333, 0.6667, 0.5215], ["N", 0.8333, 0.1667, 0.5215], ["Ga", 0.0, 0.5, 0.4803], ["Ga", 0.1667, 0.8333, 0.4803], ["Ga", 0.0, 0.0, 0.4803], ["Ga", 0.1667, 0.3333, 0.4803], ["Ga", 0.3333, 0.6667, 0.4803], ["Ga", 0.3333, 0.1667, 0.4803], ["Ga", 0.5, 0.5, 0.4803], ["Ga", 0.6667, 0.8333, 0.4803], ["Ga", 0.5, 0.0, 0.4803], ["Ga", 0.6667, 0.3333, 0.4803], ["Ga", 0.8333, 0.6667, 0.4803], ["Ga", 0.8333, 0.1667, 0.4803], ["N", 0.1667, 0.6667, 0.4669], ["N", 0.3333, 1.0, 0.4669], ["N", 0.1667, 0.1667, 0.4669], ["N", 0.3333, 0.5, 0.4669], ["N", 0.5, 0.8333, 0.4669], ["N", 0.5, 0.3333, 0.4669], ["N", 0.6667, 0.6667, 0.4669], ["N", 0.8333, 1.0, 0.4669], ["N", 0.6667, 0.1667, 0.4669], ["N", 0.8333, 0.5, 0.4669], ["N", 0.0, 0.8333, 0.4669], ["N", 1.0, 0.3333, 0.4669], ["Ga", 0.1667, 0.6667, 0.4258], ["Ga", 0.3333, 1.0, 0.4258], ["Ga", 0.1667, 0.1667, 0.4258], ["Ga", 0.3333, 0.5, 0.4258], ["Ga", 0.5, 0.8333, 0.4258], ["Ga", 0.5, 0.3333, 0.4258], ["Ga", 0.6667, 0.6667, 0.4258], ["Ga", 0.8333, 1.0, 0.4258], ["Ga", 0.6667, 0.1667, 0.4258], ["Ga", 0.8333, 0.5, 0.4258], ["Ga", 0.0, 0.8333, 0.4258], ["Ga", 1.0, 0.3333, 0.4258], ["N", 0.0, 0.5, 0.4123], ["N", 0.1667, 0.8333, 0.4123], ["N", 0.0, 0.0, 0.4123], ["N", 0.1667, 0.3333, 0.4123], ["N", 0.3333, 0.6667, 0.4123], ["N", 0.3333, 0.1667, 0.4123], ["N", 0.5, 0.5, 0.4123], ["N", 0.6667, 0.8333, 0.4123], ["N", 0.5, 0.0, 0.4123], ["N", 0.6667, 0.3333, 0.4123], ["N", 0.8333, 0.6667, 0.4123], ["N", 0.8333, 0.1667, 0.4123], ["Ga", 0.0, 0.5, 0.3712], ["Ga", 0.1667, 0.8333, 0.3712], ["Ga", 0.0, 0.0, 0.3712], ["Ga", 0.1667, 0.3333, 0.3712], ["Ga", 0.3333, 0.6667, 0.3712], ["Ga", 0.3333, 0.1667, 0.3712], ["Ga", 0.5, 0.5, 0.3712], ["Ga", 0.6667, 0.8333, 0.3712], ["Ga", 0.5, 0.0, 0.3712], ["Ga", 0.6667, 0.3333, 0.3712], ["Ga", 0.8333, 0.6667, 0.3712], ["Ga", 0.8333, 0.1667, 0.3712], ["N", 0.1667, 0.6667, 0.3578], ["N", 0.3333, 1.0, 0.3578], ["N", 0.1667, 0.1667, 0.3578], ["N", 0.3333, 0.5, 0.3578], ["N", 0.5, 0.8333, 0.3578], ["N", 0.5, 0.3333, 0.3578], ["N", 0.6667, 0.6667, 0.3578], ["N", 0.8333, 1.0, 0.3578], ["N", 0.6667, 0.1667, 0.3578], ["N", 0.8333, 0.5, 0.3578], ["N", 0.0, 0.8333, 0.3578], ["N", 1.0, 0.3333, 0.3578], ["H", 0.3333, 1.0, 0.3363], ["H", 0.1667, 0.1667, 0.3363], ["H", 0.3333, 0.5, 0.3363], ["H", 0.5, 0.8333, 0.3363], ["H", 0.6667, 0.6667, 0.3363], ["H", 0.6667, 0.1667, 0.3363], ["H", 0.8333, 0.5, 0.3363], ["H", 0.0, 0.8333, 0.3363], ["H", 1.0, 0.3333, 0.3363], ["Ga", 0.9993, 0.5011, 0.0016], ["Ga", 0.1674, 0.8376, 0.9994], ["Ga", 1.0, 0.9977, 0.0015], ["Ga", 0.1654, 0.3359, 0.9992], ["Ga", 0.3311, 0.6664, 0.0014], ["Ga", 0.3374, 0.1667, 0.9996], ["Ga", 0.4951, 0.4957, 0.9993], ["Ga", 0.6692, 0.8341, 1.0], ["Ga", 0.5042, 0.9973, 0.0025], ["Ga", 0.6649, 0.3304, 0.0019], ["Ga", 0.8313, 0.663, 0.998], ["Ga", 0.8363, 0.1703, 0.0], ["N", 0.1674, 0.6706, 0.0141], ["N", 0.3364, 0.9994, 0.0137], ["N", 0.1685, 0.167, 0.0124], ["N", 0.332, 0.5006, 0.0134], ["N", 0.5001, 0.8273, 0.0142], ["N", 0.4989, 0.3325, 0.0139], ["N", 0.6633, 0.6623, 0.0127], ["N", 0.8354, 0.0029, 0.0137], ["N", 0.6694, 0.1675, 0.0144], ["N", 0.8303, 0.4987, 0.0134], ["N", 0.9982, 0.8297, 0.0138], ["N", 0.0018, 0.3366, 0.0145], ["Ga", 0.167, 0.6676, 0.0548], ["Ga", 0.3332, 0.9996, 0.0547], ["Ga", 0.1671, 0.167, 0.0541], ["Ga", 0.3333, 0.4999, 0.0544], ["Ga", 0.5002, 0.8318, 0.055], ["Ga", 0.4997, 0.3335, 0.0547], ["Ga", 0.6662, 0.6656, 0.0538], ["Ga", 0.8335, 0.0006, 0.0546], ["Ga", 0.6678, 0.1673, 0.0551], ["Ga", 0.833, 0.5006, 0.0546], ["Ga", 0.9995, 0.8321, 0.0545], ["Ga", 0.0006, 0.3338, 0.0548], ["N", 0.0, 0.5, 0.068], ["N", 0.1667, 0.8333, 0.068], ["N", 0.0, 0.0, 0.068], ["N", 0.1667, 0.3333, 0.068], ["N", 0.3333, 0.6667, 0.068], ["N", 0.3333, 0.1667, 0.068], ["N", 0.5, 0.5, 0.068], ["N", 0.6667, 0.8333, 0.068], ["N", 0.5, 0.0, 0.068], ["N", 0.6667, 0.3333, 0.068], ["N", 0.8333, 0.6667, 0.068], ["N", 0.8333, 0.1667, 0.068], ["Ga", 0.0, 0.5, 0.1091], ["Ga", 0.1667, 0.8333, 0.1091], ["Ga", 0.0, 0.0, 0.1091], ["Ga", 0.1667, 0.3333, 0.1091], ["Ga", 0.3333, 0.6667, 0.1091], ["Ga", 0.3333, 0.1667, 0.1091], ["Ga", 0.5, 0.5, 0.1091], ["Ga", 0.6667, 0.8333, 0.1091], ["Ga", 0.5, 0.0, 0.1091], ["Ga", 0.6667, 0.3333, 0.1091], ["Ga", 0.8333, 0.6667, 0.1091], ["Ga", 0.8333, 0.1667, 0.1091], ["N", 0.1667, 0.6667, 0.1226], ["N", 0.3333, 1.0, 0.1226], ["N", 0.1667, 0.1667, 0.1226], ["N", 0.3333, 0.5, 0.1226], ["N", 0.5, 0.8333, 0.1226], ["N", 0.5, 0.3333, 0.1226], ["N", 0.6667, 0.6667, 0.1226], ["N", 0.8333, 1.0, 0.1226], ["N", 0.6667, 0.1667, 0.1226], ["N", 0.8333, 0.5, 0.1226], ["N", 0.0, 0.8333, 0.1226], ["N", 1.0, 0.3333, 0.1226], ["Ga", 0.1667, 0.6667, 0.1637], ["Ga", 0.3333, 1.0, 0.1637], ["Ga", 0.1667, 0.1667, 0.1637], ["Ga", 0.3333, 0.5, 0.1637], ["Ga", 0.5, 0.8333, 0.1637], ["Ga", 0.5, 0.3333, 0.1637], ["Ga", 0.6667, 0.6667, 0.1637], ["Ga", 0.8333, 1.0, 0.1637], ["Ga", 0.6667, 0.1667, 0.1637], ["Ga", 0.8333, 0.5, 0.1637], ["Ga", 0.0, 0.8333, 0.1637], ["Ga", 1.0, 0.3333, 0.1637], ["N", 0.0, 0.5, 0.1771], ["N", 0.1667, 0.8333, 0.1771], ["N", 0.0, 0.0, 0.1771], ["N", 0.1667, 0.3333, 0.1771], ["N", 0.3333, 0.6667, 0.1771], ["N", 0.3333, 0.1667, 0.1771], ["N", 0.5, 0.5, 0.1771], ["N", 0.6667, 0.8333, 0.1771], ["N", 0.5, 0.0, 0.1771], ["N", 0.6667, 0.3333, 0.1771], ["N", 0.8333, 0.6667, 0.1771], ["N", 0.8333, 0.1667, 0.1771], ["Ga", 0.0, 0.5, 0.2183], ["Ga", 0.1667, 0.8333, 0.2183], ["Ga", 0.0, 0.0, 0.2183], ["Ga", 0.1667, 0.3333, 0.2183], ["Ga", 0.3333, 0.6667, 0.2183], ["Ga", 0.3333, 0.1667, 0.2183], ["Ga", 0.5, 0.5, 0.2183], ["Ga", 0.6667, 0.8333, 0.2183], ["Ga", 0.5, 0.0, 0.2183], ["Ga", 0.6667, 0.3333, 0.2183], ["Ga", 0.8333, 0.6667, 0.2183], ["Ga", 0.8333, 0.1667, 0.2183], ["N", 0.1667, 0.6667, 0.2317], ["N", 0.3333, 1.0, 0.2317], ["N", 0.1667, 0.1667, 0.2317], ["N", 0.3333, 0.5, 0.2317], ["N", 0.5, 0.8333, 0.2317], ["N", 0.5, 0.3333, 0.2317], ["N", 0.6667, 0.6667, 0.2317], ["N", 0.8333, 1.0, 0.2317], ["N", 0.6667, 0.1667, 0.2317], ["N", 0.8333, 0.5, 0.2317], ["N", 0.0, 0.8333, 0.2317], ["N", 1.0, 0.3333, 0.2317], ["H", 0.3333, 1.0, 0.2531], ["H", 0.1667, 0.1667, 0.2531], ["H", 0.3333, 0.5, 0.2531], ["H", 0.5, 0.8333, 0.2531], ["H", 0.6667, 0.6667, 0.2531], ["H", 0.6667, 0.1667, 0.2531], ["H", 0.8333, 0.5, 0.2531], ["H", 0.0, 0.8333, 0.2531], ["H", 1.0, 0.3333, 0.2531], ["Si", 0.839, 0.8287, 0.9495], ["Si", 0.6719, 0.0969, 0.7035], ["O", 0.1573, 0.7734, 0.8388], ["O", 0.863, 0.1221, 0.7842], ["O", 0.6463, 0.4256, 0.7301], ["Zr", 0.184, 0.008, 0.9379], ["Si", 0.1428, 0.8078, 0.7535], ["Si", 0.0081, 0.2663, 0.9426], ["O", 0.3925, 0.8406, 0.8139], ["Si", 0.3185, 0.4132, 0.9409], ["Si", 0.3008, 0.2488, 0.7435], ["O", 0.887, 0.5027, 0.907], ["Si", 0.7278, 0.6509, 0.8295], ["Si", 0.9621, 0.6005, 0.6462], ["O", 0.2838, 0.3933, 0.6934], ["O", 0.1353, 0.181, 0.7376], ["O", 0.6978, 0.0123, 0.9157], ["O", 0.6894, 0.8355, 0.6276], ["O", 0.841, 0.8738, 0.7505], ["O", 0.5498, 0.315, 0.9157], ["N", 0.5541, 0.5415, 0.8345], ["Zr", 0.7552, 0.9864, 0.7537], ["Si", 0.0464, 0.4885, 0.7526], ["Si", 0.128, 0.0554, 0.6589], ["Si", 0.2969, 0.4876, 0.7233], ["O", 0.5516, 0.999, 0.6249], ["O", 0.3532, 0.1902, 0.77], ["O", 0.5778, 0.9357, 0.7166], ["Si", 0.3333, 0.6676, 0.9253], ["O", 0.4111, 0.976, 0.8596], ["Zr", 0.5989, 0.9614, 0.8696], ["O", 0.0457, 0.0477, 0.8265], ["Zr", 0.4987, 0.1892, 0.8761], ["N", 0.6886, 0.5984, 0.9009], ["O", 0.0471, 0.5015, 0.8689], ["N", 0.128, 0.4387, 0.7291], ["O", 0.0066, 0.5432, 0.9638], ["O", 0.5053, 0.0816, 0.9258], ["Si", 0.1677, 0.8189, 0.6895], ["N", 0.4164, 0.3453, 0.8722], ["Si", 0.1422, 0.6761, 0.9508], ["O", 0.2897, 0.0116, 0.8131], ["O", 0.2707, 0.0851, 0.8957], ["O", 0.3994, 0.6556, 0.7181], ["O", 0.2775, 0.2054, 0.6566], ["Si", 0.3695, 0.0624, 0.7828], ["Si", 0.6745, 0.1402, 0.6382], ["O", 0.6576, 0.1662, 0.8759], ["O", 0.5121, 0.7571, 0.8725], ["Zr", 0.0352, 0.2321, 0.7064], ["O", 0.2632, 0.2723, 0.9212], ["Si", 0.5075, 0.2132, 0.9431], ["N", 0.3757, 0.2246, 0.7139], ["O", 0.8188, 0.1337, 0.7202], ["O", 0.6079, 0.4791, 0.6205], ["Si", 0.4438, 0.7967, 0.7], ["O", 0.5737, 0.988, 0.9681], ["O", 0.0719, 0.6768, 0.6718], ["Zr", 0.8416, 0.9457, 0.8309], ["O", 0.8061, 0.5551, 0.6582], ["O", 0.8859, 0.4441, 0.7433], ["O", 0.063, 0.0056, 0.6281], ["O", 0.0408, 0.8386, 0.7732], ["O", 0.7159, 0.8486, 0.9626], ["Si", 0.2676, 0.2324, 0.8889], ["O", 0.7939, 0.2749, 0.816], ["O", 0.1291, 0.6565, 0.7592], ["O", 0.9855, 0.3127, 0.6739], ["N", 0.7732, 0.772, 0.8569], ["Si", 0.8462, 0.0181, 0.9062], ["O", 0.8105, 0.6252, 0.7605], ["N", 0.1712, 0.8373, 0.9581], ["O", 0.6826, 0.3772, 0.7826], ["Si", 0.759, 0.4652, 0.7547], ["Zr", 0.739, 0.4995, 0.9308], ["O", 0.0069, 0.3571, 0.9164], ["O", 0.1393, 0.2131, 0.8694], ["O", 0.6577, 0.9736, 0.8271], ["Si", 0.5612, 0.9757, 0.9354], ["O", 0.8224, 0.0258, 0.8724], ["Si", 0.3618, 0.3022, 0.6832], ["N", 0.1647, 0.352, 0.9598], ["Si", 0.8265, 0.7507, 0.8892], ["Si", 0.5531, 0.3033, 0.7086], ["O", 0.5113, 0.7956, 0.6706], ["Si", 0.5551, 0.7261, 0.6455], ["Si", 0.308, 0.8999, 0.8323], ["O", 0.1735, 0.9453, 0.6715], ["O", 0.9898, 0.7105, 0.6197], ["Zr", 0.5202, 0.5822, 0.8793], ["N", 0.5395, 0.3731, 0.677], ["O", 0.5842, 0.882, 0.7755], ["O", 0.6564, 0.2711, 0.63], ["O", 0.106, 0.8148, 0.7207], ["N", 0.8526, 0.8719, 0.9141], ["N", 0.5421, 0.2751, 0.8332], ["N", 0.352, 0.1452, 0.96], ["Si", 0.5448, 0.9495, 0.8013], ["O", 0.294, 0.6717, 0.961], ["O", 0.2929, 0.2973, 0.8222], ["Si", 0.6433, 0.2621, 0.8073], ["O", 0.4498, 0.8307, 0.9205], ["O", 0.0299, 0.2692, 0.8257], ["O", 0.6461, 0.3189, 0.9622], ["O", 0.3014, 0.9314, 0.7608], ["O", 0.6879, 0.1062, 0.6706], ["O", 0.4213, 0.6404, 0.6247], ["Si", 0.0306, 0.4967, 0.9026], ["Si", 0.992, 0.3313, 0.6407], ["N", 0.3724, 0.5458, 0.9164], ["N", 0.8206, 0.6709, 0.958], ["Zr", 0.9881, 0.6348, 0.8565], ["O", 0.3203, 0.832, 0.6953], ["O", 0.8238, 0.5757, 0.8318], ["O", 0.9976, 0.9618, 0.9616], ["O", 0.116, 0.3171, 0.6263], ["O", 0.8392, 0.1878, 0.6267], ["N", 0.9856, 0.4751, 0.6304], ["O", 0.3609, 0.4214, 0.7459], ["O", 0.8747, 0.2103, 0.9628], ["O", 0.9762, 0.7572, 0.8854], ["O", 0.0206, 0.4067, 0.7827], ["O", 0.6085, 0.1926, 0.7125], ["Si", 0.1348, 0.2119, 0.8349], ["O", 0.981, 0.1311, 0.9231], ["Si", 0.9272, 0.2721, 0.8018], ["N", 0.1704, 0.6437, 0.9167], ["Si", 0.8726, 0.7791, 0.7728], ["Si", 0.4529, 0.3656, 0.8364], ["O", 0.0385, 0.0876, 0.6815], ["O", 0.5986, 0.6237, 0.662], ["Si", 0.6413, 0.5064, 0.6542], ["N", 0.5412, 0.0989, 0.7909], ["N", 0.794, 0.7783, 0.8034], ["O", 0.4509, 0.4515, 0.9615]]}, "structure_after_r2scan": {"lattice_angstrom": [[9.567, 5.524, 0.0], [-9.567, 5.524, 0.0], [0.0, 0.0, 47.598]], "sites_fractional": [["Ga", 0.9976, 0.497, 0.5906], ["Ga", 0.1449, 0.8174, 0.5901], ["Ga", 0.0043, 0.0022, 0.5913], ["Ga", 0.1627, 0.3334, 0.5893], ["Ga", 0.3483, 0.6621, 0.5906], ["Ga", 0.3305, 0.1643, 0.5842], ["Ga", 0.5083, 0.5065, 0.5918], ["Ga", 0.6722, 0.8381, 0.5898], ["Ga", 0.5022, 0.9976, 0.5881], ["Ga", 0.6629, 0.3342, 0.5927], ["Ga", 0.8394, 0.6674, 0.5896], ["Ga", 0.8338, 0.1695, 0.586], ["N", 0.1735, 0.6649, 0.5786], ["N", 0.3248, 0.9907, 0.5789], ["N", 0.1661, 0.1682, 0.576], ["N", 0.3346, 0.4921, 0.576], ["N", 0.5027, 0.832, 0.5753], ["N", 0.4975, 0.3299, 0.5763], ["N", 0.6727, 0.6711, 0.5763], ["N", 0.8397, 0.004, 0.5766], ["N", 0.6653, 0.1683, 0.5748], ["N", 0.8303, 0.497, 0.5766], ["N", 0.9977, 0.838, 0.5743], ["N", 0.9997, 0.3356, 0.5743], ["Ga", 0.1681, 0.6659, 0.5361], ["Ga", 0.332, 0.9973, 0.5351], ["Ga", 0.1649, 0.167, 0.5346], ["Ga", 0.3338, 0.4986, 0.5353], ["Ga", 0.5005, 0.8325, 0.5348], ["Ga", 0.5018, 0.3348, 0.5351], ["Ga", 0.6678, 0.6673, 0.5355], ["Ga", 0.8342, 0.9998, 0.5353], ["Ga", 0.6668, 0.1681, 0.5347], ["Ga", 0.8323, 0.499, 0.5356], ["Ga", 0.999, 0.834, 0.5343], ["Ga", 0.0002, 0.3344, 0.5343], ["N", 0.0, 0.5, 0.5215], ["N", 0.1667, 0.8333, 0.5215], ["N", 0.0, 0.0, 0.5215], ["N", 0.1667, 0.3333, 0.5215], ["N", 0.3333, 0.6667, 0.5215], ["N", 0.3333, 0.1667, 0.5215], ["N", 0.5, 0.5, 0.5215], ["N", 0.6667, 0.8333, 0.5215], ["N", 0.5, 0.0, 0.5215], ["N", 0.6667, 0.3333, 0.5215], ["N", 0.8333, 0.6667, 0.5215], ["N", 0.8333, 0.1667, 0.5215], ["Ga", 0.0, 0.5, 0.4803], ["Ga", 0.1667, 0.8333, 0.4803], ["Ga", 0.0, 0.0, 0.4803], ["Ga", 0.1667, 0.3333, 0.4803], ["Ga", 0.3333, 0.6667, 0.4803], ["Ga", 0.3333, 0.1667, 0.4803], ["Ga", 0.5, 0.5, 0.4803], ["Ga", 0.6667, 0.8333, 0.4803], ["Ga", 0.5, 0.0, 0.4803], ["Ga", 0.6667, 0.3333, 0.4803], ["Ga", 0.8333, 0.6667, 0.4803], ["Ga", 0.8333, 0.1667, 0.4803], ["N", 0.1667, 0.6667, 0.4669], ["N", 0.3333, 1.0, 0.4669], ["N", 0.1667, 0.1667, 0.4669], ["N", 0.3333, 0.5, 0.4669], ["N", 0.5, 0.8333, 0.4669], ["N", 0.5, 0.3333, 0.4669], ["N", 0.6667, 0.6667, 0.4669], ["N", 0.8333, 1.0, 0.4669], ["N", 0.6667, 0.1667, 0.4669], ["N", 0.8333, 0.5, 0.4669], ["N", 0.0, 0.8333, 0.4669], ["N", 1.0, 0.3333, 0.4669], ["Ga", 0.1667, 0.6667, 0.4258], ["Ga", 0.3333, 1.0, 0.4258], ["Ga", 0.1667, 0.1667, 0.4258], ["Ga", 0.3333, 0.5, 0.4258], ["Ga", 0.5, 0.8333, 0.4258], ["Ga", 0.5, 0.3333, 0.4258], ["Ga", 0.6667, 0.6667, 0.4258], ["Ga", 0.8333, 1.0, 0.4258], ["Ga", 0.6667, 0.1667, 0.4258], ["Ga", 0.8333, 0.5, 0.4258], ["Ga", 0.0, 0.8333, 0.4258], ["Ga", 1.0, 0.3333, 0.4258], ["N", 0.0, 0.5, 0.4123], ["N", 0.1667, 0.8333, 0.4123], ["N", 0.0, 0.0, 0.4123], ["N", 0.1667, 0.3333, 0.4123], ["N", 0.3333, 0.6667, 0.4123], ["N", 0.3333, 0.1667, 0.4123], ["N", 0.5, 0.5, 0.4123], ["N", 0.6667, 0.8333, 0.4123], ["N", 0.5, 0.0, 0.4123], ["N", 0.6667, 0.3333, 0.4123], ["N", 0.8333, 0.6667, 0.4123], ["N", 0.8333, 0.1667, 0.4123], ["Ga", 0.0, 0.5, 0.3712], ["Ga", 0.1667, 0.8333, 0.3712], ["Ga", 0.0, 0.0, 0.3712], ["Ga", 0.1667, 0.3333, 0.3712], ["Ga", 0.3333, 0.6667, 0.3712], ["Ga", 0.3333, 0.1667, 0.3712], ["Ga", 0.5, 0.5, 0.3712], ["Ga", 0.6667, 0.8333, 0.3712], ["Ga", 0.5, 0.0, 0.3712], ["Ga", 0.6667, 0.3333, 0.3712], ["Ga", 0.8333, 0.6667, 0.3712], ["Ga", 0.8333, 0.1667, 0.3712], ["N", 0.1667, 0.6667, 0.3578], ["N", 0.3333, 1.0, 0.3578], ["N", 0.1667, 0.1667, 0.3578], ["N", 0.3333, 0.5, 0.3578], ["N", 0.5, 0.8333, 0.3578], ["N", 0.5, 0.3333, 0.3578], ["N", 0.6667, 0.6667, 0.3578], ["N", 0.8333, 1.0, 0.3578], ["N", 0.6667, 0.1667, 0.3578], ["N", 0.8333, 0.5, 0.3578], ["N", 0.0, 0.8333, 0.3578], ["N", 1.0, 0.3333, 0.3578], ["H", 0.3333, 1.0, 0.3363], ["H", 0.1667, 0.1667, 0.3363], ["H", 0.3333, 0.5, 0.3363], ["H", 0.5, 0.8333, 0.3363], ["H", 0.6667, 0.6667, 0.3363], ["H", 0.6667, 0.1667, 0.3363], ["H", 0.8333, 0.5, 0.3363], ["H", 0.0, 0.8333, 0.3363], ["H", 1.0, 0.3333, 0.3363], ["Ga", 0.999, 0.503, 0.0013], ["Ga", 0.1673, 0.8393, 0.9992], ["Ga", 0.9996, 0.9996, 0.0008], ["Ga", 0.1649, 0.3381, 0.9987], ["Ga", 0.3307, 0.6682, 0.0011], ["Ga", 0.3373, 0.1684, 0.9992], ["Ga", 0.4941, 0.4974, 0.999], ["Ga", 0.6695, 0.8361, 0.9997], ["Ga", 0.5047, 0.9994, 0.0024], ["Ga", 0.6647, 0.3327, 0.0013], ["Ga", 0.831, 0.6656, 0.9971], ["Ga", 0.836, 0.1722, 0.9999], ["N", 0.1673, 0.6723, 0.014], ["N", 0.3366, 0.0012, 0.0135], ["N", 0.1682, 0.1684, 0.012], ["N", 0.3315, 0.5023, 0.0133], ["N", 0.5004, 0.8292, 0.014], ["N", 0.4989, 0.3344, 0.0137], ["N", 0.6632, 0.6639, 0.0124], ["N", 0.8359, 0.0049, 0.0135], ["N", 0.6695, 0.17, 0.0143], ["N", 0.83, 0.501, 0.013], ["N", 0.9978, 0.8318, 0.0133], ["N", 0.0018, 0.3387, 0.0144], ["Ga", 0.1669, 0.6679, 0.0547], ["Ga", 0.3332, 0.9999, 0.0545], ["Ga", 0.167, 0.1672, 0.0538], ["Ga", 0.3332, 0.5002, 0.0543], ["Ga", 0.5002, 0.832, 0.0548], ["Ga", 0.4996, 0.3336, 0.0545], ["Ga", 0.6662, 0.6658, 0.0536], ["Ga", 0.8338, 0.0009, 0.0544], ["Ga", 0.6679, 0.1677, 0.0549], ["Ga", 0.8328, 0.5009, 0.0542], ["Ga", 0.9993, 0.8323, 0.0542], ["Ga", 0.0006, 0.3341, 0.0547], ["N", 0.0, 0.5, 0.068], ["N", 0.1667, 0.8333, 0.068], ["N", 0.0, 0.0, 0.068], ["N", 0.1667, 0.3333, 0.068], ["N", 0.3333, 0.6667, 0.068], ["N", 0.3333, 0.1667, 0.068], ["N", 0.5, 0.5, 0.068], ["N", 0.6667, 0.8333, 0.068], ["N", 0.5, 0.0, 0.068], ["N", 0.6667, 0.3333, 0.068], ["N", 0.8333, 0.6667, 0.068], ["N", 0.8333, 0.1667, 0.068], ["Ga", 0.0, 0.5, 0.1091], ["Ga", 0.1667, 0.8333, 0.1091], ["Ga", 0.0, 0.0, 0.1091], ["Ga", 0.1667, 0.3333, 0.1091], ["Ga", 0.3333, 0.6667, 0.1091], ["Ga", 0.3333, 0.1667, 0.1091], ["Ga", 0.5, 0.5, 0.1091], ["Ga", 0.6667, 0.8333, 0.1091], ["Ga", 0.5, 0.0, 0.1091], ["Ga", 0.6667, 0.3333, 0.1091], ["Ga", 0.8333, 0.6667, 0.1091], ["Ga", 0.8333, 0.1667, 0.1091], ["N", 0.1667, 0.6667, 0.1226], ["N", 0.3333, 1.0, 0.1226], ["N", 0.1667, 0.1667, 0.1226], ["N", 0.3333, 0.5, 0.1226], ["N", 0.5, 0.8333, 0.1226], ["N", 0.5, 0.3333, 0.1226], ["N", 0.6667, 0.6667, 0.1226], ["N", 0.8333, 1.0, 0.1226], ["N", 0.6667, 0.1667, 0.1226], ["N", 0.8333, 0.5, 0.1226], ["N", 0.0, 0.8333, 0.1226], ["N", 1.0, 0.3333, 0.1226], ["Ga", 0.1667, 0.6667, 0.1637], ["Ga", 0.3333, 1.0, 0.1637], ["Ga", 0.1667, 0.1667, 0.1637], ["Ga", 0.3333, 0.5, 0.1637], ["Ga", 0.5, 0.8333, 0.1637], ["Ga", 0.5, 0.3333, 0.1637], ["Ga", 0.6667, 0.6667, 0.1637], ["Ga", 0.8333, 1.0, 0.1637], ["Ga", 0.6667, 0.1667, 0.1637], ["Ga", 0.8333, 0.5, 0.1637], ["Ga", 0.0, 0.8333, 0.1637], ["Ga", 1.0, 0.3333, 0.1637], ["N", 0.0, 0.5, 0.1771], ["N", 0.1667, 0.8333, 0.1771], ["N", 0.0, 0.0, 0.1771], ["N", 0.1667, 0.3333, 0.1771], ["N", 0.3333, 0.6667, 0.1771], ["N", 0.3333, 0.1667, 0.1771], ["N", 0.5, 0.5, 0.1771], ["N", 0.6667, 0.8333, 0.1771], ["N", 0.5, 0.0, 0.1771], ["N", 0.6667, 0.3333, 0.1771], ["N", 0.8333, 0.6667, 0.1771], ["N", 0.8333, 0.1667, 0.1771], ["Ga", 0.0, 0.5, 0.2183], ["Ga", 0.1667, 0.8333, 0.2183], ["Ga", 0.0, 0.0, 0.2183], ["Ga", 0.1667, 0.3333, 0.2183], ["Ga", 0.3333, 0.6667, 0.2183], ["Ga", 0.3333, 0.1667, 0.2183], ["Ga", 0.5, 0.5, 0.2183], ["Ga", 0.6667, 0.8333, 0.2183], ["Ga", 0.5, 0.0, 0.2183], ["Ga", 0.6667, 0.3333, 0.2183], ["Ga", 0.8333, 0.6667, 0.2183], ["Ga", 0.8333, 0.1667, 0.2183], ["N", 0.1667, 0.6667, 0.2317], ["N", 0.3333, 1.0, 0.2317], ["N", 0.1667, 0.1667, 0.2317], ["N", 0.3333, 0.5, 0.2317], ["N", 0.5, 0.8333, 0.2317], ["N", 0.5, 0.3333, 0.2317], ["N", 0.6667, 0.6667, 0.2317], ["N", 0.8333, 1.0, 0.2317], ["N", 0.6667, 0.1667, 0.2317], ["N", 0.8333, 0.5, 0.2317], ["N", 0.0, 0.8333, 0.2317], ["N", 1.0, 0.3333, 0.2317], ["H", 0.3333, 1.0, 0.2531], ["H", 0.1667, 0.1667, 0.2531], ["H", 0.3333, 0.5, 0.2531], ["H", 0.5, 0.8333, 0.2531], ["H", 0.6667, 0.6667, 0.2531], ["H", 0.6667, 0.1667, 0.2531], ["H", 0.8333, 0.5, 0.2531], ["H", 0.0, 0.8333, 0.2531], ["H", 1.0, 0.3333, 0.2531], ["Si", 0.8376, 0.8339, 0.9485], ["Si", 0.6649, 0.0981, 0.7032], ["O", 0.1515, 0.776, 0.8395], ["O", 0.8555, 0.1191, 0.7849], ["O", 0.6396, 0.4271, 0.7288], ["Zr", 0.1844, 0.011, 0.9372], ["Si", 0.1362, 0.8075, 0.7528], ["Si", 0.0045, 0.2716, 0.9422], ["O", 0.384, 0.8425, 0.813], ["Si", 0.3164, 0.4179, 0.9404], ["Si", 0.2928, 0.2501, 0.7428], ["O", 0.8906, 0.5183, 0.9048], ["Si", 0.7211, 0.6567, 0.8284], ["Si", 0.9596, 0.6003, 0.6463], ["O", 0.2774, 0.3954, 0.6923], ["O", 0.1269, 0.1818, 0.737], ["O", 0.6943, 0.0182, 0.9148], ["O", 0.6917, 0.8432, 0.6278], ["O", 0.8365, 0.8765, 0.7491], ["O", 0.5477, 0.321, 0.9148], ["N", 0.5473, 0.5463, 0.833], ["Zr", 0.7492, 0.9864, 0.7536], ["Si", 0.0384, 0.4888, 0.7514], ["Si", 0.1232, 0.0572, 0.6584], ["Si", 0.2895, 0.489, 0.7223], ["O", 0.5472, 0.0013, 0.6249], ["O", 0.3449, 0.1914, 0.7692], ["O", 0.5723, 0.9345, 0.7148], ["Si", 0.3327, 0.6725, 0.9251], ["O", 0.4074, 0.9829, 0.8583], ["Zr", 0.5941, 0.969, 0.8689], ["O", 0.0388, 0.0528, 0.8262], ["Zr", 0.4951, 0.1967, 0.8745], ["N", 0.6853, 0.6027, 0.8996], ["O", 0.0483, 0.5063, 0.8681], ["N", 0.1204, 0.4404, 0.7277], ["O", 0.0065, 0.5476, 0.9637], ["O", 0.5034, 0.0874, 0.9253], ["Si", 0.1641, 0.8212, 0.6889], ["N", 0.412, 0.352, 0.8712], ["Si", 0.1418, 0.6803, 0.9505], ["O", 0.2803, 0.0121, 0.8121], ["O", 0.2682, 0.0912, 0.8949], ["O", 0.3924, 0.6568, 0.7169], ["O", 0.2723, 0.207, 0.6557], ["Si", 0.3608, 0.0631, 0.7819], ["Si", 0.671, 0.1427, 0.6379], ["O", 0.654, 0.1742, 0.8753], ["O", 0.5041, 0.7647, 0.8725], ["Zr", 0.0275, 0.2323, 0.7061], ["O", 0.2614, 0.2778, 0.9206], ["Si", 0.5065, 0.22, 0.9423], ["N", 0.3678, 0.2271, 0.713], ["O", 0.8112, 0.1359, 0.7202], ["O", 0.6168, 0.4914, 0.6208], ["Si", 0.4376, 0.7969, 0.6986], ["O", 0.5729, 0.994, 0.9677], ["O", 0.0728, 0.679, 0.6711], ["Zr", 0.8352, 0.9532, 0.8297], ["O", 0.8058, 0.5521, 0.6596], ["O", 0.8785, 0.4465, 0.7422], ["O", 0.0593, 0.0056, 0.6275], ["O", 0.0343, 0.8393, 0.7722], ["O", 0.7167, 0.8549, 0.9624], ["Si", 0.2644, 0.2385, 0.8882], ["O", 0.7861, 0.278, 0.8147], ["O", 0.1219, 0.6561, 0.7588], ["O", 0.9773, 0.3127, 0.6736], ["N", 0.759, 0.7754, 0.8559], ["Si", 0.8424, 0.0242, 0.9053], ["O", 0.8017, 0.6275, 0.7595], ["N", 0.1704, 0.8414, 0.9581], ["O", 0.6742, 0.3797, 0.7812], ["Si", 0.7517, 0.468, 0.7536], ["Zr", 0.7377, 0.5068, 0.9291], ["O", 0.9999, 0.3643, 0.9167], ["O", 0.1344, 0.218, 0.8691], ["O", 0.6488, 0.9784, 0.8265], ["Si", 0.5593, 0.9818, 0.935], ["O", 0.8183, 0.0313, 0.8713], ["Si", 0.3558, 0.3046, 0.6823], ["N", 0.1619, 0.3559, 0.9594], ["Si", 0.8206, 0.7577, 0.8876], ["Si", 0.5446, 0.303, 0.7079], ["O", 0.4981, 0.7888, 0.6687], ["Si", 0.5599, 0.7273, 0.6454], ["Si", 0.3003, 0.9021, 0.8316], ["O", 0.1686, 0.9474, 0.6711], ["O", 0.984, 0.7094, 0.6198], ["Zr", 0.5186, 0.5924, 0.8775], ["N", 0.5333, 0.3735, 0.676], ["O", 0.5772, 0.8848, 0.7747], ["O", 0.6536, 0.2736, 0.6295], ["O", 0.1001, 0.813, 0.7198], ["N", 0.8456, 0.8765, 0.9132], ["N", 0.5361, 0.2806, 0.8321], ["N", 0.3506, 0.1486, 0.9594], ["Si", 0.5363, 0.9522, 0.8004], ["O", 0.293, 0.6751, 0.9609], ["O", 0.285, 0.3023, 0.8216], ["Si", 0.6352, 0.2652, 0.806], ["O", 0.4469, 0.8364, 0.9208], ["O", 0.0217, 0.2733, 0.8256], ["O", 0.6444, 0.3249, 0.9615], ["O", 0.2943, 0.932, 0.7599], ["O", 0.6842, 0.1105, 0.6703], ["O", 0.4356, 0.6332, 0.6226], ["Si", 0.0311, 0.504, 0.9017], ["Si", 0.988, 0.3318, 0.6405], ["N", 0.3724, 0.5515, 0.9162], ["N", 0.8193, 0.6756, 0.957], ["Zr", 0.9794, 0.6352, 0.8565], ["O", 0.3183, 0.8381, 0.694], ["O", 0.8184, 0.583, 0.8311], ["O", 0.9983, 0.9661, 0.9606], ["O", 0.113, 0.3187, 0.6262], ["O", 0.8355, 0.1891, 0.6264], ["N", 0.9833, 0.4761, 0.6301], ["O", 0.3525, 0.4223, 0.745], ["O", 0.8723, 0.2147, 0.9628], ["O", 0.9713, 0.7687, 0.8832], ["O", 0.0119, 0.403, 0.7811], ["O", 0.5974, 0.19, 0.7122], ["Si", 0.1279, 0.2168, 0.8346], ["O", 0.9762, 0.1375, 0.9222], ["Si", 0.9191, 0.2729, 0.8012], ["N", 0.1701, 0.649, 0.9165], ["Si", 0.8667, 0.7819, 0.7718], ["Si", 0.4463, 0.371, 0.8353], ["O", 0.0327, 0.0899, 0.6806], ["O", 0.6084, 0.6323, 0.663], ["Si", 0.6432, 0.5093, 0.6547], ["N", 0.5326, 0.1012, 0.7901], ["N", 0.7899, 0.7853, 0.8025], ["O", 0.4477, 0.454, 0.9613]]}, "definitions": "The barrier for holes is the channel's valence edge less the insulator's, and that for electrons is the insulator's conduction edge less the channel's. By our own rule, the glass's valence edge passes over one filled level for every 20 anions, which in oxides usually puts it 0.2 to 0.7 eV under the highest, and with nitrogen can put it further. Its conduction edge passes over up to as many empty levels that are spread over fewer than ten atoms.", "run_times": ["r²SCAN and HSE06 on the channel's crystal (4 atoms): 11 s on 16 vCPUs (Intel Xeon).", "melt, quench and vibrations of the glass with PET-MAD, 6 runs (113 atoms): 1,919 to 2,531 s each on 4 vCPUs (AMD EPYC).", "r²SCAN relaxation of the glass in the DFT code, 6 runs (113 atoms): 293 to 877 s each on 16 vCPUs (Intel Xeon).", "levels of the glass in the DFT code, once with HSE06 and twice with dielectric-dependent PBE0, 6 runs (113 atoms): 265 to 465 s each on 16 vCPUs (Intel Xeon).", "melt and quench of the insulator on the channel with PET-MAD, 10 runs (303 atoms): 1,390 to 2,240 s each on 16 vCPUs (AMD EPYC).", "r²SCAN relaxation of the stack in the DFT code, 10 runs (393 atoms): 470 to 1,534 s each on 16 vCPUs (Intel Xeon)."]}